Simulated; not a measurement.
{"title": "Diffusion of Au through orthorhombic MoN, by Mo vacancies", "series": ["Au in conducting nitrides, on a metal's site", "Guests in orthorhombic MoN, on the Mo site"], "method": "Plane-wave PAW DFT in our DFT code, in a neutral periodic cell of the ideal crystal, of fixed size, at 0 K, with no zero-point energy or spin–orbit coupling. The learned potential PET-OMat-S 1.0 proposed starting structures, and gives none of the values. r²SCAN relaxed them with quicker settings: a 2×2×2 k-mesh, a smearing of 0.2 eV, coarser grids, larger cores for a host's late metals, and plane waves that fade out around 390 eV. r²SCAN's energies are single points at those structures, on a 7×7×6 mesh (interpolated from a coarser one) with that cutoff at 510 eV and a search for lower electronic and magnetic states, and are extrapolated from a smearing of 0.1 eV to none. PBEsol, RPBE and optB86b-vdW gave single points on the coarse mesh, with spin only where r²SCAN has moments and with those structures stretched to each one's own lattice, and take r²SCAN's correction for the mesh.", "search": "The potential found 21 forms and tried 103 paths between them. r²SCAN then made 22 relaxations, screened the saddles that could matter by single points, and made 18 climbing-image elastic bands, from bent starts. No saddle's vibrations were calculated. The search allows one vacancy, within 4.8 Å of the guest, and at most one host atom on a wrong site, so it leaves out clusters of vacancies. This is diffusion through the perfect lattice, while in a real film grain boundaries are often much faster.", "definitions": "The migration barrier is the highest saddle of the lowest path found on which the guest can travel without end, over the defect's lowest form. The pair has to travel as a whole, so the vacancy must also get round the guest, or leave it and come back. A binding energy is positive where the two attract. The activation energies are the highest saddle over the lone guest on its site, with and without the cost of making the vacancy, and hold at low temperature while few guests are paired. But where a vacancy costs less than the binding energy, most guests on these sites are paired in equilibrium, so the one with equilibrium vacancies counts from the pair, and equals the migration barrier. Clusters aren't allowed for. A guest that prefers another sort of site has to pay that difference too. A removed host atom goes to a reservoir at either of two limits. Each is where the host meets that pure element (body-centred cubic Mo; N₂ gas) or, if that comes first, where the other element's vacancies cost nothing. Each method has its own limits, which are named as in r²SCAN. These are outer bounds, which ignore antisites, the host's other compounds and any that the guest would form. A relaxation volume is by how much the defect would swell the crystal at a fixed shape (which the bulk modulus also assumes), and directions are on the conventional cell's three axes.", "known_errors": "Against measurements, the main method's activation energies with equilibrium vacancies, taken at a pure element's chemical potential or midway between the two and not at these records' narrower limits, were 51% off on average (2.25 eV, and at worst 101% too high, for Mo in MoSi₂) for 10 cases in TiC, ZrC, NbC, NiAl, MoSi₂, TiSi₂, CoSi₂ and TiN, and 9 were too high. That misses our mark for the values. The other functionals erred alike. The cell's size and the search's limits explain a part. The rest, which wasn't tested, is probably that real samples are off stoichiometry, and diffuse by clusters of defects or along boundaries. So diffusion in a real film may be many decades faster. The barrier wasn't checked apart from the other terms. In tests, a final mesh 1.6 times as dense moved 9 barriers by 0.01 eV on average (0.4% of their size, and 0.03 eV at most), and 21 vacancies' formation energies by 0.03 eV on average (1.4% of their size, and 0.13 eV at most). Cells of twice the size moved 14 barriers by 0.09 eV on average (3.0% of their size, and 0.39 eV at most), and 12 vacancies' formation energies by 0.07 eV on average (2.3% of their size, and 0.29 eV at most). VASP in our DFT code's place moved 7 barriers by 0.01 eV on average (0.3% of their size, and 0.02 eV at most), and 4 vacancies' formation energies by 0.01 eV on average (0.3% of their size, and 0.02 eV at most). The search can miss a lower path or form. Of 53 routes that a test searched again, twice as hard and with other potentials, 4 ended with a saddle or a resting form over 0.1 eV lower, and 2 with one that much higher, by up to 23% of the barrier. Binding energies are less sure in proportion. The denser mesh moved 7 of them by 0.03 eV on average (9% of their size, and 0.06 eV at most), and the larger cells moved 10 by 0.04 eV (10%, and 0.14 eV at most).", "doubts": ["Some of these results are doubtful; see the notes after them."], "host": {"name": "orthorhombic MoN", "structure": "MnP type, a distortion of the NiAs stacking, as a model of the hexagonal δ phase, which is unstable at 0 K in r²SCAN", "space_group": "Pnma (62)", "r²SCAN lattice constants, Å": [5.619, 2.854, 5.016], "r²SCAN bulk modulus, GPa": 355, "supercell": "96 sites, at least 10.24 Å from their images", "formation energy, eV per atom": {"r²SCAN": -0.51, "PBEsol": -0.61, "RPBE": -0.22, "optB86b-vdW": -0.59}, "r²SCAN mean Bader charges, e": {"Mo": 1.48, "N": -1.48}, "r²SCAN chemical potentials, in eV from the pure elements'": {"Mo-rich": {"Mo": 0.0, "N": -1.03}, "N-rich": {"Mo": -1.03, "N": 0.0}}}, "values": {"migration barrier, eV": {"r²SCAN": 3.33, "PBEsol": 3.49, "RPBE": 3.26, "optB86b-vdW": 3.38}, "vacancy's formation energy, eV": {"against pure Mo": {"r²SCAN": 1.04, "PBEsol": 1.07, "RPBE": 0.53, "optB86b-vdW": 1.07}, "Mo-rich": {"r²SCAN": 1.04, "PBEsol": 1.07, "RPBE": 0.53, "optB86b-vdW": 1.07}, "N-rich": {"r²SCAN": 0.01, "PBEsol": 0.0, "RPBE": 0.09, "optB86b-vdW": 0.0}}, "activation energy with equilibrium vacancies, eV": {"Mo-rich": {"r²SCAN": 3.33, "PBEsol": 3.53, "RPBE": 3.26, "optB86b-vdW": 3.38}, "N-rich": {"r²SCAN": 3.33, "PBEsol": 3.49, "RPBE": 3.26, "optB86b-vdW": 3.38}}, "binding energy of the lowest pair, eV": {"r²SCAN": 1.26, "PBEsol": 1.03, "RPBE": 1.19, "optB86b-vdW": 1.07}, "activation energy at a fixed concentration of vacancies, eV": {"r²SCAN": 2.07, "PBEsol": 2.46, "RPBE": 2.07, "optB86b-vdW": 2.31}, "r²SCAN binding energy of a pair 4.04 Å apart, partly with the quicker settings, eV": 0.05, "the path's highest hop that moves the guest": {"in which": "an atom of Mo moves 1.83 Å and the guest moves 1.09 Å", "its top over the lowest pair, eV": {"r²SCAN": 3.33, "PBEsol": 3.49, "RPBE": 3.26, "optB86b-vdW": 3.38}}, "directions": "That barrier is for travel along [0 1 0] or any equivalent. A vacancy that goes further than 4.8 Å from the guest wasn't tried, and might open more directions at that barrier.", "migration barrier within the (0 0 1) plane or any equivalent (an upper bound), eV": {"r²SCAN": 3.57, "PBEsol": 3.61, "RPBE": 3.41, "optB86b-vdW": 3.55}, "migration barrier in all three dimensions (an upper bound), eV": {"r²SCAN": 3.74, "PBEsol": 3.66, "RPBE": 3.48, "optB86b-vdW": 3.6}, "agreement": "r²SCAN, PBEsol, RPBE and optB86b-vdW put the migration barrier from 3.26 to 3.49 eV, a spread of 7% of r²SCAN's value."}, "rates": {"about": "Each is log₁₀ of a rate in s⁻¹, as ν exp(−E/kT) with that functional's energy. ν is 5.4 THz, the frequency in a sine-shaped well of the limiting hop's r²SCAN height, length and mass. That leaves out the entropy and the number of equivalent hops, which can add two or more decades, and an error of 0.1 eV is 0.75 decades at 400 °C.", "one pair's passages over the highest saddle": {"100 °C": {"r²SCAN": -32.2, "PBEsol": -34.4, "RPBE": -31.4, "optB86b-vdW": -32.9}, "400 °C": {"r²SCAN": -12.2, "PBEsol": -13.4, "RPBE": -11.7, "optB86b-vdW": -12.6}, "800 °C": {"r²SCAN": -2.9, "PBEsol": -3.7, "RPBE": -2.6, "optB86b-vdW": -3.1}}}, "the lowest form, in r²SCAN": {"form": "The guest lies off the sites, 1.32 Å from the nearest. Empty sites: Mo (1.3 Å from the guest), Mo (1.3 Å from the guest).", "guest's nearest atoms' distances, Å": {"N": [2.01, 2.01]}, "guest's Bader charge, e": 0.4, "guest's Bader volume, Å³": 16.9, "guest's moment, μB": 0.0, "relaxation volume, Å³": 2.6, "atoms around the guest (x y z from it, Å)": "N 1.81 0.75 0.44; N -1.81 -0.75 -0.43; Mo -0.04 2.33 1.25; Mo 0.05 -2.33 -1.25; N 1.37 -0.79 -2.18; N -1.37 0.79 2.18; N -1.53 2.19 -0.35; N 1.53 -2.20 0.36; Mo 2.72 0.67 -1.46; Mo -2.72 -0.67 1.46; Mo -2.78 0.82 -1.42; Mo 2.78 -0.82 1.42; N 1.36 2.15 -2.08; N -1.36 -2.15 2.09; N -1.40 0.73 -2.99; N 1.40 -0.73 2.99"}, "the highest saddle, in r²SCAN": {"on a hop in which": "an atom of Mo moves 1.83 Å and the guest moves 1.09 Å", "guest's nearest atoms' distances, Å": {"N": [2.19, 2.24, 2.4, 2.44, 2.48, 2.49], "Mo": [2.64, 2.75]}, "guest's Bader charge, e": 0.38, "guest's Bader volume, Å³": 15.5, "guest's moment, μB": 0.03, "relaxation volume, Å³": 4.2, "atoms around the guest (x y z from it, Å)": "N -1.45 -1.53 0.61; N -1.48 1.58 0.57; N 1.52 -1.43 -1.18; N 1.50 1.50 -1.20; N 2.06 0.05 1.37; N -1.33 0.04 -2.10; Mo 0.61 0.58 2.50; Mo -2.71 0.03 -0.47; Mo 0.12 -2.90 -0.13; Mo 2.92 0.05 -0.50; Mo 0.13 2.99 -0.16; Mo 0.15 -1.35 -2.96; Mo 0.14 1.43 -2.94; N -1.21 0.00 3.06; N 1.51 2.77 1.40; N 1.61 -2.78 1.34"}, "path": {"about": "Energies here are r²SCAN's with the quicker settings, over form A, which is the lowest with the final ones. These hops can be repeated without end, and each round advances the guest by 1.43 Å along [0 1 0] on average.", "forms": {"A": {"energy, eV": 0.0, "form": "The guest lies off the sites, 1.32 Å from the nearest. Empty sites: Mo (1.3 Å from the guest), Mo (1.3 Å from the guest)."}, "B": {"energy, eV": 2.71, "form": "The guest is on a site of Mo, 0.32 Å from its centre. Empty or shared sites: Mo (2.4 Å from the guest), Mo (2.4 Å from the guest). An atom of Mo (2.6 Å from the guest) lies off the sites, 1.93 Å from an atom of N."}}, "hops": [{"from": "A", "to": "B", "in which": "an atom of Mo moves 1.83 Å and the guest moves 1.09 Å", "top, eV": 3.35}, {"from": "B", "to": "A", "in which": "an atom of Mo moves 1.83 Å and the guest moves 1.09 Å", "top, eV": 3.35}]}, "notes_on_the_results": {"doubts": ["With the quicker settings the perfect supercell distorts by itself, and gains 0.07 eV. Its defects may distort it differently, so their energies are uncertain by about that much.", "The final run for the highest saddle fell 0.08 eV into another electronic or magnetic state, and the atoms weren't relaxed again.", "The final run for another saddle fell 0.13 eV into another electronic or magnetic state, and the atoms weren't relaxed again."]}, "run_times": ["r²SCAN relaxation of the perfect supercell, in our DFT code (96 atoms): 48 s on 16 vCPUs (AMD EPYC).", "r²SCAN single points at the full cutoff, on the fine mesh with a search for lower electronic states, and on the coarse mesh, in our DFT code, 10 runs (95 to 96 atoms): 509 to 2,942 s each on 16 vCPUs (AMD EPYC, Intel Xeon).", "single points in PBEsol, RPBE, optB86b-vdW, in our DFT code, 4 runs (95 to 96 atoms): 63 to 6,611 s each on 8 vCPUs (AMD EPYC, AMD EPYC 9755, Intel Xeon).", "relaxations of a reference crystal or molecule in each functional, in our DFT code, 8 runs (1 to 8 atoms): 6 to 66 s each on 8 vCPUs (AMD EPYC, Intel Xeon).", "a search for forms and paths with the learned potential PET-OMat-S 1.0, which only proposes structures (95 atoms): 925 s on 8 vCPUs (Intel Xeon).", "a stretch of the search for the lowest path, which is many r²SCAN relaxations and elastic bands, in our DFT code, 4 runs (95 atoms): 971 to 2,955 s each on 16 vCPUs (AMD EPYC, Intel Xeon).", "a search for single sites' forms with the learned potential PET-OMat-S 1.0, which only proposes structures, 2 runs (95 to 96 atoms): 55 to 493 s each on 4 vCPUs (AMD EPYC, Intel Xeon).", "r²SCAN relaxations of one site, in our DFT code, 2 runs (95 to 96 atoms): 68 to 87 s each on 8 vCPUs (AMD EPYC)."]}